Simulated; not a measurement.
{"material": "amorphous SiO₂/largely crystalline HfO₂ with an oxide layer of Ba, at 10.9×10¹⁴ cations/cm²", "family": "thinner and thicker dipole layers between amorphous silica and largely crystalline hafnia", "design": {"dopant": "Ba", "codopant": null, "share": 50, "cations": 12}, "added_cations_1e14_per_cm2": {"Ba": 10.88}, "method": "Learned potentials made this structure. NEP89 quenched the two films, and PET-MAD relaxed them, and then, with every mass set to 25 u, melted the middle of the stack at 5000 K, held it at 3200 K for 4.5 ps, cooled it to 1400 K in 9 ps and then to 100 K, and relaxed it. r²SCAN at 500 eV (PAW, Γ point, dipole correction) then relaxed it for up to 12 steps, towards 0.12 eV/Å. Atoms tagged 0 stayed where the potentials put them, and those tagged 2 moved as one body. The undoped stacks' and crystalline oxides' values were calculated beforehand in the DFT code, with the same PAW files. A threshold shift is the vacuum step of a blank, which is the same stack with a layer of HfO₂, less this stack's. The blank's layer has as many cations as this one. What HSE06 adds to the blank is taken from a blank with eight. No cell was tested for whether bonds still join the silica to the hafnia.", "check_against_measurements": "At this dose the method failed its check. With La, Al and Y, mean shifts from the blank were 0.37 V off, where predicting no shift gives 0.29, though the three came out in the measured order. From the stack with no layer, which wasn't the check's zero, they were 0.20 V off. The measured values were interpolated or scaled from other doses, and the other elements and quantities are unchecked at this one. No measured shift was compared for Ba.", "limits": "There is no silicon channel, gate metal or fixed charge, and the layer was put at the interface by hand. The potentials have no explicit long-range electrostatics. PET-MAD's energies favour large dipoles more than r²SCAN's do, so it probably exaggerates differences between layers. The slab's free faces can set its gap. The melt's height is fixed by an assumed volume for each oxide, which the added thickness mostly repeats.", "note": "This is one small glass. Its step scatters from glass to glass by 0.6 to 1.2 V, depending on the layer, so only the mean of many is a prediction. A state's shares are as the DFT code divides it among the atoms, and another division would give other shares.", "zero_of_the_shifts": "The blank only adds HfO₂ to HfO₂, which should shift nothing, yet its vacuum step lies 0.41 ± 0.05 V from that of the stack with no layer, for an unknown cause. So the zero of these shifts is unsure by about that much, and those from the blank were mostly more negative than the measured ones.", "threshold_shift_of_all_cells_V": {"mean": -1.905, "standard_error": 0.092, "cells": 128, "mean_from_the_stack_with_no_layer": -1.495}, "r2SCAN": {"vacuum_step_hafnia_less_silica_eV": 0.346, "slab_gap_eV": 3.365, "highest_filled_state_shares": {"Si": 0.02, "O": 0.95, "Hf": 0.0, "Ba": 0.03}, "lowest_empty_state_shares": {"Si": 0.26, "O": 0.7, "Hf": 0.0, "Ba": 0.04}, "threshold_shift_V": -2.461, "largest_force_left_eV_per_angstrom": 0.092, "dopants": {"Ba": {"effective_coordination_number": 5.66, "oxygen_bond_angstrom": 2.708, "share_of_its_oxygens_on_Si": 0.46, "share_of_its_oxygens_on_Hf": 0.59}}, "Si_O_Si_bridges": 41, "oxygens_on_one_Si": 14, "O_O_bonds": 0}, "structure_from_the_learned_potentials": {"cell_angstrom": [10.5, 10.5, 31.0], "elements": "Si O Si O Si O Si Si O O O Si O Si O O O Si O O O O Si O Si O O O O Si O O O O O O Si Si Si Si Si O O O O O Si O O O O O O O O O Si O O O Si Si O O O Si O Si O O Si Si O O Hf Hf O O Hf O Hf O O O O Hf Hf O Hf O Hf O O Hf O O O O O Hf O Hf O O O O Hf O O O O Hf O O Hf O O Hf Hf O O Hf O Hf Hf O Hf O O O Hf O O O Hf O O O O O O Hf Hf O O O O Ba O Ba Ba O Ba Ba O O O O Ba Ba Ba Ba O O O Ba Ba Ba", "tags": "010100001111110111111101100110010010111010000111100000100001010011010010121221122121122112221112211121211111221211112211122212121221221222121222111111111111111111111111", "positions_angstrom": [[3.743, 9.258, 7.114], [9.261, 3.48, 14.377], [0.996, 9.025, 6.272], [5.834, 3.376, 10.554], [5.669, 6.847, 7.28], [3.729, 0.395, 7.327], [1.188, 6.043, 5.953], [9.689, 3.949, 5.722], [7.938, 7.834, 10.63], [5.986, 5.027, 18.971], [7.975, 3.251, 12.112], [8.736, 1.55, 9.147], [1.136, 7.533, 9.983], [1.719, 4.421, 10.729], [6.398, 7.084, 8.705], [10.041, 7.31, 12.171], [3.781, 1.844, 10.8], [7.772, 3.166, 13.81], [0.464, 4.587, 9.702], [8.854, 0.642, 10.412], [5.182, 5.038, 16.52], [1.538, 3.026, 11.57], [3.985, 4.706, 6.074], [7.156, 3.384, 17.259], [2.831, 2.116, 12.146], [5.349, 4.508, 5.148], [6.988, 3.467, 6.982], [8.445, 3.129, 9.577], [4.247, 9.424, 11.742], [10.188, 5.199, 8.387], [9.614, 4.097, 7.349], [2.251, 0.605, 12.51], [8.946, 6.193, 8.672], [3.477, 3.138, 6.313], [5.003, 7.292, 14.88], [4.702, 2.614, 8.394], [6.564, 4.919, 17.466], [1.042, 7.244, 11.582], [4.374, 3.067, 9.91], [4.295, 1.884, 7.01], [7.435, 3.731, 10.693], [2.595, 9.152, 5.965], [4.532, 5.652, 7.325], [8.241, 4.316, 5.016], [0.747, 9.041, 7.883], [3.252, 4.282, 10.067], [4.292, 6.421, 16.058], [8.283, 9.439, 12.644], [1.887, 8.407, 12.387], [8.18, 1.117, 5.978], [0.695, 7.567, 5.606], [9.844, 1.242, 7.987], [0.072, 10.287, 5.784], [0.232, 5.026, 5.135], [1.922, 9.948, 10.262], [2.716, 5.594, 5.549], [6.854, 4.629, 5.831], [5.634, 1.477, 6.198], [7.288, 1.22, 8.389], [7.261, 1.638, 14.053], [9.772, 1.103, 6.336], [8.476, 7.906, 12.239], [5.046, 8.304, 6.777], [3.22, 8.6, 8.507], [7.346, 5.35, 10.554], [7.687, 6.607, 9.597], [6.85, 6.189, 6.34], [1.727, 8.794, 9.143], [0.929, 5.877, 7.564], [10.278, 2.436, 5.538], [2.705, 9.725, 11.704], [7.044, 1.832, 6.893], [7.477, 6.178, 17.135], [3.019, 3.039, 23.971], [3.468, 0.528, 17.766], [1.77, 6.531, 25.558], [5.873, 4.786, 25.981], [9.594, 4.709, 22.299], [3.083, 10.074, 21.848], [0.624, 4.782, 25.984], [1.771, 3.033, 25.557], [9.157, 6.226, 20.051], [8.268, 3.033, 23.972], [4.48, 1.271, 22.291], [9.729, 1.719, 17.713], [9.682, 8.281, 24.453], [7.02, 3.034, 25.558], [7.311, 2.007, 20.222], [3.064, 2.918, 21.842], [0.626, 8.282, 25.978], [4.433, 8.285, 24.453], [5.548, 10.035, 24.168], [6.558, 6.867, 21.148], [5.46, 5.131, 20.881], [7.938, 0.048, 16.941], [0.626, 1.284, 25.98], [8.267, 6.537, 23.971], [9.242, 1.22, 22.273], [4.062, 6.521, 20.283], [5.461, 1.199, 20.388], [3.067, 4.787, 25.93], [8.314, 6.375, 21.818], [0.296, 6.53, 24.168], [3.022, 2.341, 17.344], [1.939, 1.226, 22.026], [4.182, 8.394, 22.392], [8.342, 9.985, 21.634], [9.154, 9.95, 19.863], [0.298, 3.034, 24.167], [3.017, 10.033, 23.97], [7.042, 4.483, 21.918], [9.683, 4.782, 24.454], [0.241, 0.57, 15.123], [9.491, 3.149, 20.107], [7.765, 1.687, 18.157], [1.356, 6.144, 20.786], [8.318, 1.287, 25.929], [1.769, 10.032, 25.555], [10.046, 10.348, 16.728], [4.596, 3.133, 20.465], [6.466, 10.05, 21.038], [9.683, 1.284, 24.454], [5.875, 1.284, 25.983], [7.019, 6.534, 25.556], [8.424, 3.04, 21.747], [3.068, 8.284, 25.928], [2.86, 6.891, 21.789], [3.067, 1.286, 25.923], [9.15, 8.228, 22.253], [8.314, 4.785, 25.926], [4.433, 4.785, 24.454], [5.645, 1.001, 18.36], [8.318, 8.284, 25.93], [8.267, 10.035, 23.972], [0.114, 4.777, 19.994], [5.547, 3.034, 24.169], [3.018, 6.534, 23.971], [5.876, 8.287, 25.98], [1.84, 8.676, 21.276], [0.294, 10.033, 24.168], [3.673, 0.122, 19.898], [4.435, 1.284, 24.452], [7.021, 10.034, 25.559], [5.546, 6.536, 24.166], [10.217, 8.393, 16.39], [3.557, 2.886, 13.298], [0.545, 4.923, 18.107], [6.442, 10.218, 10.751], [1.701, 5.742, 11.722], [0.613, 1.196, 19.895], [9.067, 6.129, 15.299], [4.167, 10.388, 16.063], [6.02, 8.073, 18.99], [2.26, 8.643, 15.386], [2.876, 5.806, 15.567], [1.534, 10.254, 17.683], [3.956, 4.861, 22.339], [6.668, 4.261, 14.201], [9.851, 1.058, 12.779], [6.539, 9.552, 14.956], [0.322, 8.013, 19.208], [0.753, 3.146, 16.082], [4.071, 7.348, 17.369], [1.772, 3.524, 20.496], [7.636, 6.986, 13.222], [3.116, 4.817, 18.418], [4.99, 2.561, 15.381], [5.266, 5.811, 12.891]]}, "structure_after_r2SCAN": {"cell_angstrom": [10.5, 10.5, 31.0], "elements": "Si O Si O Si O Si Si O O O Si O Si O O O Si O O O O Si O Si O O O O Si O O O O O O Si Si Si Si Si O O O O O Si O O O O O O O O O Si O O O Si Si O O O Si O Si O O Si Si O O Hf Hf O O Hf O Hf O O O O Hf Hf O Hf O Hf O O Hf O O O O O Hf O Hf O O O O Hf O O O O Hf O O Hf O O Hf Hf O O Hf O Hf Hf O Hf O O O Hf O O O Hf O O O O O O Hf Hf O O O O Ba O Ba Ba O Ba Ba O O O O Ba Ba Ba Ba O O O Ba Ba Ba", "tags": "010100001111110111111101100110010010111010000111100000100001010011010010121221122121122112221112211121211111221211112211122212121221221222121222111111111111111111111111", "positions_angstrom": [[3.743, 9.258, 7.114], [9.134, 2.923, 14.328], [0.996, 9.025, 6.272], [5.8, 3.294, 10.555], [5.669, 6.847, 7.28], [3.729, 0.395, 7.327], [1.188, 6.043, 5.953], [9.689, 3.949, 5.722], [7.935, 7.75, 10.686], [5.644, 4.471, 18.929], [7.875, 3.194, 12.082], [8.723, 1.489, 9.161], [1.108, 7.523, 9.978], [1.707, 4.4, 10.726], [6.398, 7.084, 8.705], [10.006, 7.191, 12.181], [3.713, 1.778, 10.725], [7.638, 2.817, 13.724], [0.462, 4.567, 9.689], [8.853, 0.584, 10.425], [4.862, 4.495, 16.47], [1.528, 3.012, 11.574], [3.985, 4.706, 6.074], [6.882, 2.894, 17.227], [2.819, 2.085, 12.097], [5.349, 4.508, 5.148], [6.988, 3.467, 6.982], [8.452, 3.078, 9.576], [4.213, 9.415, 11.85], [10.188, 5.199, 8.387], [9.614, 4.097, 7.349], [2.223, 0.603, 12.522], [8.946, 6.193, 8.672], [3.477, 3.138, 6.313], [4.761, 6.755, 14.878], [4.702, 2.614, 8.394], [6.242, 4.415, 17.434], [0.995, 7.209, 11.576], [4.341, 3.024, 9.901], [4.295, 1.884, 7.01], [7.406, 3.682, 10.647], [2.595, 9.152, 5.965], [4.532, 5.652, 7.325], [8.241, 4.316, 5.016], [0.747, 9.041, 7.883], [3.235, 4.247, 10.056], [3.983, 5.887, 16.018], [8.215, 9.232, 12.801], [1.809, 8.391, 12.389], [8.18, 1.117, 5.978], [0.695, 7.567, 5.606], [9.844, 1.242, 7.987], [0.072, 10.287, 5.784], [0.232, 5.026, 5.135], [1.927, 9.921, 10.284], [2.716, 5.594, 5.549], [6.854, 4.629, 5.831], [5.634, 1.477, 6.198], [7.288, 1.22, 8.389], [6.997, 1.315, 13.675], [9.772, 1.103, 6.336], [8.409, 7.728, 12.299], [5.046, 8.304, 6.777], [3.22, 8.6, 8.507], [7.294, 5.282, 10.474], [7.671, 6.594, 9.604], [6.85, 6.189, 6.34], [1.725, 8.781, 9.154], [0.929, 5.877, 7.564], [10.278, 2.436, 5.538], [2.674, 9.692, 11.75], [7.044, 1.832, 6.893], [7.12, 5.704, 17.113], [2.694, 2.42, 23.931], [3.208, 0.014, 17.715], [1.445, 5.912, 25.517], [5.548, 4.167, 25.941], [9.292, 4.089, 22.243], [2.803, 9.456, 21.806], [0.299, 4.163, 25.944], [1.446, 2.414, 25.517], [8.847, 5.62, 20.019], [7.943, 2.414, 23.931], [4.176, 0.676, 22.235], [9.454, 1.188, 17.697], [9.357, 7.662, 24.413], [6.695, 2.415, 25.518], [6.98, 1.442, 20.204], [2.744, 2.314, 21.804], [0.301, 7.663, 25.937], [4.108, 7.666, 24.413], [5.222, 9.416, 24.128], [6.248, 6.263, 21.114], [5.152, 4.53, 20.859], [7.653, -0.396, 16.854], [0.3, 0.665, 25.94], [7.942, 5.918, 23.93], [8.927, 0.609, 22.222], [3.744, 5.919, 20.259], [5.145, 0.629, 20.344], [2.742, 4.168, 25.889], [7.999, 5.763, 21.788], [-0.029, 5.911, 24.128], [2.813, 1.826, 17.232], [1.654, 0.608, 21.982], [3.873, 7.774, 22.344], [8.009, 9.374, 21.617], [8.804, 9.356, 19.834], [-0.027, 2.415, 24.127], [2.692, 9.414, 23.929], [6.732, 3.878, 21.88], [9.358, 4.163, 24.414], [0.045, 0.036, 15.114], [9.154, 2.545, 20.04], [7.485, 1.192, 18.154], [1.057, 5.535, 20.727], [7.992, 0.668, 25.889], [1.444, 9.413, 25.514], [9.77, 9.851, 16.7], [4.263, 2.547, 20.416], [6.136, 9.478, 21.014], [9.358, 0.665, 24.413], [5.55, 0.665, 25.942], [6.694, 5.916, 25.516], [8.115, 2.436, 21.717], [2.742, 7.665, 25.888], [2.536, 6.284, 21.764], [2.742, 0.666, 25.882], [8.831, 7.615, 22.201], [7.989, 4.166, 25.886], [4.108, 4.166, 24.414], [5.366, 0.492, 18.3], [7.993, 7.665, 25.889], [7.942, 9.416, 23.932], [-0.207, 4.174, 19.962], [5.222, 2.415, 24.129], [2.693, 5.915, 23.93], [5.551, 7.668, 25.94], [1.548, 8.084, 21.209], [-0.031, 9.414, 24.127], [3.408, -0.496, 19.82], [4.11, 0.665, 24.412], [6.696, 9.415, 25.518], [5.221, 5.917, 24.126], [9.892, 7.886, 16.408], [3.678, 2.838, 13.169], [0.225, 4.384, 18.069], [6.424, 10.602, 11.374], [1.706, 5.726, 11.697], [0.274, 0.561, 19.927], [8.82, 5.634, 15.379], [3.909, 9.848, 16.025], [5.584, 7.542, 19.064], [1.956, 8.118, 15.417], [2.562, 5.338, 15.492], [1.26, 9.756, 17.651], [3.637, 4.257, 22.294], [6.629, 3.902, 14.328], [9.891, 0.75, 12.811], [6.274, 8.87, 15.039], [-0.016, 7.416, 19.176], [0.508, 2.628, 16.153], [3.75, 6.803, 17.332], [1.443, 2.903, 20.45], [7.578, 6.729, 13.227], [2.816, 4.278, 18.421], [4.839, 2.043, 15.368], [5.197, 5.334, 12.9]]}, "run_times": ["melt and quench of 2 cells with the learned potential PET-MAD, 64 runs (168 atoms): 2,013 to 5,289 s each on 4 vCPUs (AMD EPYC, Intel Xeon).", "r²SCAN relaxation, 127 runs (168 atoms): 137 to 1,746 s each on 16 vCPUs (AMD EPYC, Intel Xeon).", "HSE06 single point, 4 runs (168 atoms): 495 to 1,125 s each on 16 vCPUs (AMD EPYC, Intel Xeon).", "r²SCAN relaxation (168 atoms): 643 s on 16 vCPUs (AMD EPYC)."]}